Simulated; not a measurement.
{"formula": "Sr2Pt4AuAs3", "space_group": "P-4m2", "property": "Mössbauer parameters", "of": {"nucleus": "197Au"}, "method": {"name": "r²SCAN", "program": "dft", "known_error": "Those of linear gold(I) were 11 to 38% too small, and those of square-planar gold(III) up to 1.9 mm/s off, most of all where the measured one is near zero."}, "notes": ["Spin–orbit coupling is left out, which can move the gradients at and beside Pt and Au. In our tests it moved some heavy elements' by next to nothing, and Bi's in Bi₂Se₃ by over half."], "structure": {"cell": {"a": 4.525, "c": 9.948}, "sites": [["Sr", "2g", 0, 0.5, 0.2541], ["Pt", "1a", 0, 0, 0], ["Pt", "1b", 0.5, 0.5, 0], ["Pt", "2g", 0, 0.5, 0.6365], ["Au", "1c", 0.5, 0.5, 0.5], ["As", "1d", 0, 0, 0.5], ["As", "2g", 0, 0.5, 0.8791]], "relaxed_in": "r²SCAN", "starting_structure": "a calculated one from the Alexandria database"}, "values": {"sites": {"Au": {"isomer_shift_mm_per_s": null, "quadrupole_splitting_mm_per_s": 0.74, "Vzz_1e21_V_per_m2": 6.99, "asymmetry": 0, "Vzz_axis": "along c"}}}, "ground_state": {"method": "r²SCAN", "program": "dft", "energy_above_hull_meV_per_atom": 106, "magnetic_order": "none"}, "notes_on_the_results": {"notes": ["The parameters are for atoms at rest. Velocities are for the γ ray of 77.3 keV. The splitting has the sign of eQVzz, for the ground level's tabulated quadrupole moment Q of +547 mb (Stone, IAEA, INDC(NDS)-0833, 2021).", "At Au the isomer shift comes out as +2.26 mm/s.", "By Löwdin's projections in the DFT code, Au's d orbitals hold 9.70 electrons, and dxy + dx²−y² − (dxz + dyz)/2 − dz² is −0.01, with z along the axis of Vzz. These counts move charge from anions to cations, so they compare only between sites with like neighbours, and to about 0.03 electron. A positive imbalance makes Vzz more positive, but uneven p orbitals, which aren't counted, often outweigh it.", "The isomer shift is against a source in Pt, from the density at the nucleus by a straight line that is fitted to the measured shifts of 12 sites. It misses those by nearly a fifth of their range, so the shift isn't given as a value."]}, "run_times": {"this_property": ["r²SCAN single point with electric field gradients (10 atoms, 1,960 k-points): 4.0 min on 4 vCPUs (Intel Xeon).", "r²SCAN single point with electric field gradients on a coarser k-mesh as a check (10 atoms, 968 k-points): 49 s on 4 vCPUs (Intel Xeon).", "r²SCAN single point (10 atoms, 432 k-points): 90 s on 4 vCPUs (Intel Xeon).", "Together these used 25 vCPU-minutes."]}}